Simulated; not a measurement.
{"formula": "YAg7F12", "space_group": "P-1", "property": "electric field gradients and quadrupole couplings", "method": {"name": "r²SCAN", "program": "dft", "known_error": "In our tests on 74 crystals, none a known magnet or with a U, 83 quadrupole couplings lay typically 10% from the measured ones, but small ones can be far off, and in four salts with nearly degenerate d orbitals Fe's Mössbauer splittings were mostly 1.6 to 3 times too large."}, "notes": ["The gradients are for atoms at rest. Vzz is the tensor's principal value of largest size. A site's number counts its element's sites in the structure's order.", "The gradients are those of the magnetic state, whose order, uneven filling of the orbitals or slight distortion can give a site a gradient or an asymmetry that the structure's symmetry forbids. Where it makes a site's atoms differ, the largest is given.", "The remaining notes are on the crystal's structure and ground state.", "r²SCAN can choose the wrong magnetic order, or give one to a crystal that really has none."], "caution": "Some of these results are doubtful; see the notes after them.", "values": {"sites": {"Ag1": {"Vzz_1e21_V_per_m2": 8.07, "asymmetry": 0.97}, "Ag2": {"Vzz_1e21_V_per_m2": -8.2, "asymmetry": 0.67, "Vzz_axis": "at 23° to its shortest bond (to F)"}, "Ag3": {"Vzz_1e21_V_per_m2": -7.7, "asymmetry": 0.21, "Vzz_axis": "at 89° to its shortest bond (to F)"}, "Ag4": {"Vzz_1e21_V_per_m2": -7.94, "asymmetry": 0.91, "Vzz_axis": "towards a neighbouring F"}, "Y": {"Vzz_1e21_V_per_m2": 6.97, "asymmetry": 0.41}, "F1": {"Vzz_1e21_V_per_m2": 3.93, "asymmetry": 0.64}, "F2": {"Vzz_1e21_V_per_m2": 3.25, "asymmetry": 0.84}, "F3": {"Vzz_1e21_V_per_m2": 10.2, "asymmetry": 0.14}, "F4": {"Vzz_1e21_V_per_m2": 7.41, "asymmetry": 0.66}, "F5": {"Vzz_1e21_V_per_m2": 7.13, "asymmetry": 0.53}, "F6": {"Vzz_1e21_V_per_m2": 10.5, "asymmetry": 0.39}}}, "structure": {"cell": {"a": 6.486, "b": 7.057, "c": 7.5, "alpha": 89.52, "beta": 79.52, "gamma": 66.35}, "sites": [["Ag", "1a", 0, 0, 0], ["Ag", "2i", 0.0371, 0.4974, 0.199], ["Ag", "2i", 0.448, 0.4188, 0.7974], ["Ag", "2i", 0.4655, 0.9196, 0.7763], ["Y", "1b", 0, 0, 0.5], ["F", "2i", 0.0102, 0.795, 0.7166], ["F", "2i", 0.0999, 0.1674, 0.6837], ["F", "2i", 0.2614, 0.6709, 0.9963], ["F", "2i", 0.3231, 0.2262, 0.9622], ["F", "2i", 0.3692, 0.8491, 0.3868], ["F", "2i", 0.3855, 0.4087, 0.3388]], "relaxed_in": "r²SCAN", "starting_structure": "a calculated one from the Alexandria database"}, "ground_state": {"method": "r²SCAN", "program": "dft", "energy_above_hull_meV_per_atom": 72, "magnetic_order": "antiferromagnetic"}, "notes_on_the_results": {"notes": ["By Löwdin's projections, Ag1's d orbitals hold 9.87 electrons, and dxy + dx²−y² − (dxz + dyz)/2 − dz² is −0.03, with z along the axis of Vzz; Ag2's d orbitals hold 9.92 electrons, and dxy + dx²−y² − (dxz + dyz)/2 − dz² is +0.03, with z along the axis of Vzz; Ag4's d orbitals hold 9.90 electrons, and dxy + dx²−y² − (dxz + dyz)/2 − dz² is +0.05, with z along the axis of Vzz. These counts move charge from anions to cations, so they compare only between sites with like neighbours, and to about 0.03 electron. A positive imbalance makes Vzz more positive, but uneven p orbitals, which aren't counted, often outweigh it.", "Where the asymmetry is near 1, Vzz's sign and axis say little.", "The remaining notes are on the crystal's structure and ground state.", "The crystal's relaxation began in space group R-3 with 20 atoms in the primitive cell, and didn't keep that symmetry.", "Without a U, the gap in r²SCAN of a compound with moments on an open d shell can be several times too narrow."]}, "run_times": {"this_property": ["r²SCAN single point with electric field gradients (40 atoms, 90 k-points, spin-polarised): 2.8 min on 16 vCPUs (Intel Xeon).", "r²SCAN single point (40 atoms, 90 k-points, spin-polarised): 1.8 min on 16 vCPUs (Intel Xeon).", "Together these used 73 vCPU-minutes."]}}